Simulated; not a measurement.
{"formula": "Ca2CuO3", "space_group": "Immm", "property": "relaxed structure and ground state", "method": {"name": "rVV10", "program": "VASP 6.6.1", "in_general": "The crystal is relaxed with density functional theory in VASP, a plane-wave PAW code, using rVV10, a nonlocal van der Waals functional, with spin. DFT starts from a learned potential's guess (PET-MAD or PET-OMat) where that lies near the starting structure, and from the starting structure too where the guess goes far. A few collinear magnetic orders are tried wherever a moment survives, and the relaxation keeps the starting symmetry unless such an order lowers it. All this is at 0 K, for perfectly ordered crystals, without zero-point energy, spin–orbit coupling or a Hubbard U. VASP gives the energies, forces and stresses, and our own optimiser moves the atoms and the cell, with the stress corrected for the finite cutoff."}, "structure": {"cell": {"a": 3.272, "b": 3.832, "c": 12.23}, "sites": [["Ca", "4i", 0, 0, 0.3503], ["Cu", "2a", 0, 0, 0], ["O", "2d", 0.5, 0, 0.5], ["O", "4i", 0, 0, 0.1615]], "relaxed_in": "rVV10", "starting_structure": "a measured one from the Crystallography Open Database", "before_relaxation": {"space_group": "Immm", "cell": {"a": 3.259, "b": 3.779, "c": 12.239}, "sites": [["Ca", "4i", 0, 0, 0.35], ["Cu", "2a", 0, 0, 0], ["O", "2d", 0.5, 0, 0.5], ["O", "4i", 0, 0, 0.16]]}}, "values": {"volume_Å3_per_atom": 12.78, "density_g_per_cm3": 4.15, "formation_energy_eV_per_atom": -2.397, "band_gap_eV": 0.3, "least_direct_gap_eV": 0.53, "magnetic_order": "antiferromagnetic", "net_spin_moment_μB_per_formula_unit": 0.0, "largest_atomic_spin_moment_μB": 0.28}, "measured": ["Measured at an unlisted temperature: a = 3.259 Å, b = 3.779 Å and c = 12.239 Å (Teske and Müller-Buschbaum, Zeitschrift für anorganische und allgemeine Chemie, 1971; COD 2002257). The relaxed volume is 1.7% larger. In the measured cell, the relaxed fractional coordinates put every atom within 0.02 Å of its measured place."], "notes_on_the_results": {"notes": ["Relaxed Ca₂CuO₃: space group Immm, 6 atoms in the primitive cell, 12.78 Å³ per atom, 4.15 g/cm³", "Neighbours: Ca has 7 O (1 at 2.31, 2 at 2.46 and 4 at 2.52 Å). Cu has 4 O (2 at 1.92 and 2 at 1.97 Å) [CuO₄ square]. O1 has 2 Cu at 1.92 Å (180° apart) and 4 Ca at 2.46 Å. O2 has 1 Cu at 1.97 Å and 5 Ca (1 at 2.31 and 4 at 2.52 Å). The shortest Ca–Cu distance is 3.11 Å, Ca–Ca 3.27 Å and Cu–Cu 3.27 Å.", "Formation energy: −2.397 eV per atom, from fcc Ca (space group Fm-3m), fcc Cu (space group Fm-3m) and O₂ molecules.", "Magnetism: antiferromagnetic, with no net moment. Spins are parallel out to 3.27 Å, and opposed in all of the Cu–Cu pairs at 3.83 Å and in all at 5.04 Å. The spins form alternating (011) layers, 3.7 Å apart. The pairs that O bridges at over 140° are Cu–O–Cu at 3.83 Å (180°), all opposed. The moments within atomic spheres, whose radii are about 0.4 of each atom's shortest bond and so grow with it, are Cu ±0.28, O2 ±0.05 μB.", "This is the lowest state found from six collinear starts. On the structure relaxed from parallel spins, rougher runs with fewer k-points give the states these energies in meV per Cu, by the share of Cu–Cu pairs that are opposed: this order (none at 3.27 Å and all at 3.84 Å), −6.1; all at 3.27 Å and all at 3.84 Å, −3.5; no moments, 0. With each relaxed and with the full k-points, this state lies 15.9 meV per Cu below the state without moments. In the list, the state at 0 is a metal.", "Band gap (rVV10): 0.30 eV, indirect. The least direct gap is 0.53 eV. That is in the zone of the magnetic cell, which is twice as large as the crystal's primitive cell and folds its bands."]}, "run_times": {"this_calculation": ["VASP, rVV10 single point, 12 runs: from 21 s (6 atoms, 64 k-points, spin-polarised, light settings) to 3.2 min (12 atoms, 288 k-points, spin-polarised) on 16 vCPUs, summing to 15 min.", "The learned potential PET-OMat, finite-difference Hessian to precondition DFT's relaxation, 3 runs: from 7 s (12 atoms) to 9 s (6 atoms) on 4 vCPUs (AMD EPYC), summing to 24 s.", "VASP, rVV10 relaxation, 3 runs (3 steps): from 1.7 min (6 atoms, 243 k-points) to 9.0 min (12 atoms, 288 k-points, spin-polarised) on 16 vCPUs, summing to 13 min.", "VASP, rVV10 single point with band energies (12 atoms, 288 k-points, bands at 326 k-points, spin-polarised): 9.3 min on 16 vCPUs (AMD EPYC).", "Together these used 10 vCPU-hours."]}}